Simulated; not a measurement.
{"formula": "ScFe4B4", "space_group": "P2_1/m", "property": "orbital make-up of the electronic states", "method": {"name": "r²SCAN, with Löwdin's projections of the states", "program": "our DFT code", "known_error": "In our tests on 61 crystals, our DFT code and VASP agreed within 0.05 eV on a centre and 1 point on a share nine times in ten, but another choice of orbitals often changes a share by 10 to 60% of itself, and typically moves a centre by 0.1 eV, or by 0.3 for an early metal's d and 0.7 for a metal's p."}, "notes": ["Our DFT code projects the states on free atoms' orbitals, made orthogonal by Löwdin's method, and our own script averages over energy, so counts and shares are approximate.", "A shell's centre is the mean energy of the middle 80% of its filled states, over all its element's atoms, and its marks are the means around their 10% and 90% points. Its count includes its share of the bonds, so a formally empty shell has one too.", "Energies are from the Fermi level, and states are counted down to −12 eV, or −17 for Sc 3d and B 2p. A shell may have gaps between its marks, so its centre is a mean and needn't be a level. Weight in a distant band can pull a mark far out, and the centre too.", "Densities of states are of both spins, and are converged to about 5%, except beside narrow peaks and in dips. Those at the Fermi level are averaged over about 0.1 eV, so beside a steep edge they take in its tail.", "The rest of the states lies in shells that aren't named, such as most elements' outer s, or in no orbital, as between the atoms. Most metals' empty p shells aren't projected on, so their neighbours' counts and shares take in part of that weight.", "The d shell of Sc is wide enough to take in part of the neighbours' states, so its weight in the filled states and at the Fermi level can be too high.", "The remaining notes are on the crystal's structure and ground state.", "r²SCAN puts the magnetic metals Cr, Fe and Co too low in energy beside many of their compounds, so one that has been made can seem unstable, most of all where that element is among its competing phases.", "r²SCAN can give a metal moments that are too large, or that the real one lacks, and can choose the wrong order."], "caution": "The crystal's structure or ground state is in some doubt; see the notes after the results.", "values": {"filled_shells": {"Sc 3d": {"electrons_per_atom": 1.8, "centre_eV": -2.87, "lower_mark_eV": -7.8, "upper_mark_eV": -0.5}, "Fe 3d": {"electrons_per_atom": 6.8, "centre_eV": -2.75, "lower_mark_eV": -5.3, "upper_mark_eV": -0.8}, "B 2p": {"electrons_per_atom": 2.7, "centre_eV": -4.57, "lower_mark_eV": -8.2, "upper_mark_eV": -1.7}}, "states_at_the_fermi_level_per_eV_per_atom": 0.47, "mean_states_per_eV_per_atom_in_ranges_from_the_fermi_level": {"−1.5 to 0 eV": 0.63, "−0.3 to 0 eV": 0.35, "0 to 0.3 eV": 0.54, "0 to 1.5 eV": 0.6}, "shares_at_the_fermi_level_percent": {"Fe 3d": 72, "B 2p": 13, "Sc 3d": 11, "the rest": 5}, "states_at_the_fermi_level_per_eV_per_atom_of_its_element": {"Sc 3d": 0.45, "Fe 3d": 0.77, "B 2p": 0.13}}, "structure": {"cell": {"a": 5.08, "b": 4.81, "c": 6.98, "beta": 91.1}, "sites": [["Sc", "2e", 0.2103, 0.25, 0.2628], ["Fe", "2e", 0.0021, 0.25, 0.638], ["Fe", "2e", 0.4972, 0.25, 0.599], ["Fe", "4f", 0.3024, 0.0002, 0.8909], ["B", "2e", 0.65, 0.25, 0.8559], ["B", "2e", 0.9676, 0.25, 0.9371], ["B", "4f", 0.245, 0.5717, 0.588]], "relaxed_in": "r²SCAN", "starting_structure": "a calculated one from the Alexandria database"}, "ground_state": {"method": "r²SCAN", "program": "our DFT code", "energy_above_hull_meV_per_atom": 162, "magnetic_order": "ferrimagnetic"}, "notes_on_the_results": {"notes": ["Within 1.5 eV of the Fermi level the density of states, per eV and atom and averaged over about 0.1 eV, is highest (0.88) at −1.25 eV. Within 1.5 eV of the Fermi level it is lowest (0.33) at −0.15 eV.", "The remaining notes are on the crystal's structure and ground state.", "The crystal's relaxation moved far from the starting structure.", "The crystal's relaxation began in space group P4_2/nmc with 18 atoms in the primitive cell, and didn't keep that symmetry.", "Another structure of this formula, one from Alexandria in space group P4_2/n, lies 31 meV per atom below the crystal.", "Against the structure on which the magnetic orders were first compared, the lowest one's relaxation strains the crystal by up to 2.9% and shifts atoms by up to 0.48 Å."]}, "run_times": {"this_property": ["Our DFT code, r²SCAN single point with density of states (18 atoms, 280 k-points, 1,820-point k-mesh for the density of states, spin-polarised): 4.3 min on 16 vCPUs (Intel Xeon)."]}}